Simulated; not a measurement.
{"formula": "C16H13ClO2S", "space_group": "P-1", "property": "band gap", "method": {"name": "HSE06, without phonons or spin–orbit coupling, but for the values that name the coupling", "program": "dft", "known_error": ""}, "notes": ["Coordinates of k are in the reciprocal axes of the conventional cell."], "caution": "The crystal's structure or ground state is in some doubt; see the notes after the results.", "structure": {"cell": {"a": 8.394, "b": 7.443, "c": 10.994, "alpha": 90, "beta": 96.54, "gamma": 109.34}, "sites": [["C", "2i", -0.0142, 0.245, 0.4682], ["C", "2i", 0.0031, 0.2308, 0.2455], ["C", "2i", 0.0694, 0.8421, 0.8712], ["C", "2i", 0.0867, 0.8325, 0.6537], ["C", "2i", 0.0817, 0.7493, 0.4241], ["C", "2i", 0.0581, 0.3408, 0.6684], ["C", "2i", 0.0757, 0.3859, 0.7936], ["C", "2i", 0.2325, 0.9773, 0.8923], ["C", "2i", 0.248, 0.9718, 0.6743], ["C", "2i", 0.2031, 0.3881, 0.6072], ["C", "2i", 0.2395, 0.4768, 0.8498], ["C", "2i", 0.3101, 0.0487, 1.0197], ["C", "2i", 0.3203, 0.0416, 0.7919], ["C", "2i", 0.3195, 0.0395, 0.3364], ["C", "2i", 0.3662, 0.4789, 0.663], ["C", "2i", 0.3831, 0.5239, 0.7875], ["H", "2i", 0.0332, 0.644, 0.1562], ["H", "2i", -0.0005, 0.2113, 0.0514], ["H", "2i", 0.1266, 0.3418, 0.2593], ["H", "2i", 0.2388, 0.128, 0.0599], ["H", "2i", 0.2201, 1.0181, 0.2597], ["H", "2i", 0.3171, 0.0296, 0.5978], ["H", "2i", 0.3056, 0.1362, 0.4057], ["H", "2i", 0.4415, 0.1421, 1.0218], ["H", "2i", 0.3077, 0.9294, 0.0784], ["H", "2i", 0.4453, 0.1497, 0.8048], ["H", "2i", 0.4457, 0.0936, 0.3066], ["H", "2i", 0.4922, 0.4082, 0.1628], ["H", "2i", 0.5232, 0.4914, 0.3855], ["O", "2i", 0.1598, 0.3288, 0.4867], ["O", "2i", 0.3088, 0.6839, 0.301], ["S", "2i", 0.2987, 0.8122, 0.4026], ["Cl", "2i", 0.268, 0.5378, 1.006]], "relaxed_in": "r²SCAN+rVV10", "starting_structure": "a measured one from the Crystallography Open Database"}, "values": {"band_gap_eV": 3.48, "gap_type": "direct", "valence_top_at": "zone-boundary point k = (0, 0, 0.5)", "conduction_bottom_at": "zone-boundary point k = (0, 0, 0.5)", "least_direct_gap_eV": 3.48, "band_gap_with_spin_orbit_eV": 3.48}, "ground_state": {"method": "r²SCAN+rVV10", "program": "dft", "energy_above_hull_meV_per_atom": 219, "band_gap_eV": 2.83, "magnetic_order": "none"}, "notes_on_the_results": {"notes": ["Spin–orbit coupling doesn't change the gap in r²SCAN on this structure, and so is taken not to change HSE06's.", "The remaining notes are on the crystal's structure and ground state.", "The crystal's relaxation moved far from the starting structure.", "Its volume ends 6% smaller and its cell's b ends 8% shorter than in the measured structure from which it began. The calculation leaves out thermal and zero-point expansion."]}, "run_times": {"this_property": ["HSE06 single point with band energies (66 atoms, 18 k-points, bands at 8 k-points): 72 s on 32 vCPUs (Intel Xeon).", "r²SCAN single point, 2 runs (66 atoms): 13 s (18 k-points) and 26 s (60 k-points) on 16 vCPUs (Intel Xeon).", "r²SCAN single point with band energies, 3 runs (66 atoms, 18 k-points): from 13 s (bands at 53 k-points) to 43 s (bands at 96 k-points) on 16 vCPUs, summing to 80 s.", "r²SCAN+SOC single point with band energies (66 atoms, 18 k-points, with a search for the band edges over many further k-points): 40 s on 16 vCPUs (Intel Xeon).", "Together these used 81 vCPU-minutes.", "Of these, the runs added for a study of the band edges with spin–orbit coupling (methods run: r²SCAN, r²SCAN+SOC) used 42 vCPU-minutes.", "A calculation may also rest on runs that weren't added for it."]}}